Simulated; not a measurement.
{"formula": "NiMn15O32", "space_group": "R-3m", "property": "effective masses", "method": {"name": "r²SCAN+U without spin–orbit coupling or phonons, as the bare bands' conductivity masses, averaged over each edge's carriers at 300 K", "program": "The DFT code and BoltzTraP2 26.3.1"}, "notes": ["A carrier's mass is the harmonic mean over directions.", "The distance to the next band is the least at one k-point, among the states within 0.1 eV of the edge.", "A density-of-states mass is that of one band with both spins which would hold as many carriers.", "The moments are held in their order, which a real crystal may have lost at 300 K. Another order, even of nearly the same energy, can halve or double a heavy mass.", "The calculated cell is nearly 4 copies of a smaller one. That folds the bands, so the next band can be the same one, brought from another wavevector.", "These masses can depend strongly on the U, and with the same U two codes differed by a quarter in one of our tests. Real carriers in such a crystal may hop as small polarons, which are left out.", "The remaining notes are on the crystal's structure and ground state.", "In our tests on oxides, the gap in r²SCAN with a U missed measured ones by 0.5 eV on average, and was about as often too wide as too narrow.", "r²SCAN+U can choose the wrong magnetic order, or give one to a crystal that really has none."], "caution": "Some of these results are doubtful; see the notes after them.", "structure": {"cell": {"a": 11.412, "c": 13.901}, "sites": [["Ni", "3a", 0, 0, 0], ["Mn", "9e", 0.5, 0, 0], ["Mn", "18g", 0.2499, 0, 0.5], ["Mn", "18h", 0.0833, 0.9167, 0.1651], ["O", "6c", 0, 0, 0.2345], ["O", "18h", 0.0732, 0.9268, 0.9142], ["O", "18h", 0.0928, 0.9072, 0.4213], ["O", "18h", 0.167, 0.833, 0.0968], ["O", "36i", 0.0191, 0.2592, 0.2447]], "relaxed_in": "r²SCAN+U (U = 2.4 eV on Ni and 1.7 eV on Mn)", "starting_structure": "a calculated one from the Materials Project"}, "values": {"electron_mass_mₑ": 2.5, "electron_masses_by_direction_mₑ": {"in the ab plane": 2.9, "along c": 2.0}, "electron_density_of_states_mass_mₑ": 2.0, "effective_density_of_conduction_states_at_300_K_per_cm3": 7.2e+19, "distance_to_the_next_conduction_band_of_its_spin_eV": 0.0, "distance_to_the_conduction_bottom_of_the_other_spin_eV": 0.19, "hole_mass_mₑ": 8.7, "hole_masses_by_direction_mₑ": {"in the ab plane": 8.8, "along c": 8.4}, "hole_density_of_states_mass_mₑ": 15, "effective_density_of_valence_states_at_300_K_per_cm3": 1.5e+21, "distance_to_the_next_valence_band_of_its_spin_eV": 0.0, "distance_to_the_valence_top_of_the_other_spin_eV": 0.24}, "ground_state": {"method": "r²SCAN+U", "program": "dft", "energy_above_hull_meV_per_atom": 81, "magnetic_order": "ferromagnetic"}, "notes_on_the_results": {"notes": ["Two bands of one spin meet at the conduction bottom, to within 5 meV.", "Two bands of one spin meet at the valence top, to within 5 meV."], "on_the_method": {"known_error": "We have no test on magnets or on bands as narrow as its holes', whose masses depend strongly on the functional and the U, and whose real carriers often hop as small polarons."}}, "run_times": {"this_property": ["r²SCAN+U single point with band energies, 12 runs (48 atoms, 100 k-points, spin-polarised): from 37 s (bands at 1 k-point) to 3.2 min (bands at 108 k-points) on 16 vCPUs, summing to 25 min.", "BoltzTraP2, band interpolation and Boltzmann transport (48 atoms, 34 bands, 367 irreducible k-points): 15 s on 4 vCPUs (AMD EPYC).", "Together these used 6.7 vCPU-hours."]}}